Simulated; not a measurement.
{"formula": "La2In2Si", "space_group": "Cmcm", "property": "plasma frequency and Fermi velocity", "method": {"name": "r²SCAN", "program": "The DFT code and BoltzTraP2 26.3.1", "known_error": "In our tests on 28 metals, its plasma frequencies missed the measured ones by 13% in the median and were mostly too high, most of all in the magnets Fe and FeSn, at 1.7 and 2.6 times the measured."}, "notes": ["BoltzTraP2 interpolated the bands from 417 irreducible k-points. The sums over the Fermi surface are at 300 K, without spin–orbit coupling. The plasma frequency is Drude's, unscreened. All electrons are taken to have one mean free path λ, which isn't calculated. Correlations that make electrons heavier are left out.", "These are the figures of the magnetic order that is given, and can change much with that order.", "The remaining notes are on the crystal's structure and ground state.", "r²SCAN can give a metal moments that are too large, or that the real one lacks, and can choose the wrong order."], "values": {"plasma_frequency_eV": 2.8, "rms_fermi_velocity_1e5_m_per_s": 4.54, "resistivity_times_mean_free_path_1e-16_ohm_m2": 30.1, "lowest_plasma_frequency_eV": 1.8, "highest_plasma_frequency_eV": 3.89, "resistivity_times_mean_free_path_along_best_axis_1e-16_ohm_m2": 15.8, "resistivity_times_mean_free_path_along_worst_axis_1e-16_ohm_m2": 70.4, "spin_polarisation_of_current_percent": 21}, "structure": {"cell": {"a": 4.234, "b": 28.236, "c": 4.742}, "sites": [["La", "4c", 0, 0.0783, 0.25], ["La", "4c", 0, 0.7067, 0.25], ["In", "4c", 0, 0.3763, 0.25], ["In", "4c", 0, 0.4751, 0.25], ["Si", "4c", 0, 0.8192, 0.25]], "relaxed_in": "r²SCAN", "starting_structure": "a calculated one from the Open Quantum Materials Database"}, "ground_state": {"method": "r²SCAN", "program": "dft", "energy_above_hull_meV_per_atom": 50, "magnetic_order": "ferromagnetic", "kind_of_order_is_decided_in_this_method": false}, "notes_on_the_results": {"notes": ["The plasma frequency is 3.89 eV along a, 2.26 along c and 1.80 along b, with a root mean square of 2.80.", "The resistivity times λ is 15.8 × 10⁻¹⁶ Ω m² along a, 44.9 along c and 70.4 along b, with a harmonic mean of 30.1.", "The mean plasma frequency is 2.18 eV for the majority spin and 1.76 eV for the minority spin, which add in squares. In these sums the two spins have 0.22 and 0.19 states per eV and atom, with root-mean-square velocities of 4.82 and 4.20 × 10⁵ m/s. With one relaxation time, the current's spin polarisation is 21%, in favour of the majority spin."]}, "run_times": {"this_property": ["r²SCAN single point with band energies, 5 runs (10 atoms, 432 k-points, spin-polarised): from 30 s (bands at 79 k-points) to 55 s (bands at 320 k-points) on 16 vCPUs (AMD EPYC), summing to 3.8 min.", "BoltzTraP2, band interpolation and Boltzmann transport, 3 runs (10 atoms, 12 bands): from 3 s (79 irreducible k-points) to 5 s (417 irreducible k-points) on 4 vCPUs (AMD EPYC), summing to 11 s.", "Together these used 62 vCPU-minutes."]}}